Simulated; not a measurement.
{"series": "The ions of Cu(PMe3)X, in the gas", "what_changes": "the ligand X", "about": "These values are gathered from the members' own records, and the series may have further members that aren't given here. A pair of members is compared in the methods that have both. The methods disagree on it if two put it in opposite orders, each by more than any stated margin, and it's otherwise too close to tell if one is within that margin. Signs are counted likewise. A percentage is null where the mean size is within the margin. Agreement between methods doesn't show that they're right.", "quantities": [{"quantity": "the vertical ionisation energy, in eV", "methods_and_checks": ["Single points in PySCF, in a triple-zeta basis with diffuse functions (quadruple zeta for CCSD(T)), on ωB97X-D3(BJ) structures, with a shared spin–orbit shift and, unless the value is vertical, zero-point energy. A member may never have been made. The check that follows covers only the members that are marked as within it. On 24 measured vertical ionisation energies of transition metals' compounds (d⁰ and d¹⁰ halides and oxides, metallocenes and two carbonyls), ωB97M-V is off by a mean of 0.22 eV (2.3%), which passes the limit of 5% that was set beforehand, as do its trends."], "members": [{"member": "CuCp(PMe3) (X = Cp)", "ωB97M-V": 7.02, "PBE0-D3(BJ)": 6.89, "r²SCAN-D4": 6.84, "B2GP-PLYP-D3(BJ)": 7.06}, {"member": "CuCl(PMe3) (X = Cl)", "note": "The double hybrid lies 0.70 eV outside the other functionals' range for this value. Either side may be wrong, as where one determinant describes a species badly. In B2GP-PLYP-D3(BJ), CuCl(PMe3)⁺ at the neutral's structure slid away from the electronic state that it started in.", "ωB97M-V": 8.81, "PBE0-D3(BJ)": 8.61, "r²SCAN-D4": 8.52, "B2GP-PLYP-D3(BJ)": 9.51, "CCSD(T)": 9.11}, {"member": "Cu(acac)(PMe3) (X = acac, acetylacetonato)", "note": "The double hybrid lies 0.87 eV outside the other functionals' range for this value. Either side may be wrong, as where one determinant describes a species badly.", "ωB97M-V": 7.23, "PBE0-D3(BJ)": 6.94, "r²SCAN-D4": 6.76, "B2GP-PLYP-D3(BJ)": 8.11}], "agreement": {"margin": 0.05, "all methods": {"on_each_member's_sign": {"agree": 3, "disagree": 0}, "on_each_pair's_order": {"agree": 2, "disagree": 1}}, "PBE0-D3(BJ) against ωB97M-V": {"on_each_member's_sign": {"agree": 3, "disagree": 0}, "on_each_pair's_order": {"agree": 2, "disagree": 0, "too_close_to_tell": 1}, "mean_difference": -0.207, "mean_absolute_difference_as_percent_of_the_mean_size": 2.7, "mean_absolute_difference_in_changes_between_members_as_percent_of_their_mean_size": 8.9}, "r²SCAN-D4 against ωB97M-V": {"on_each_member's_sign": {"agree": 3, "disagree": 0}, "on_each_pair's_order": {"agree": 2, "disagree": 1}, "mean_difference": -0.313, "mean_absolute_difference_as_percent_of_the_mean_size": 4.1, "mean_absolute_difference_in_changes_between_members_as_percent_of_their_mean_size": 16.2}, "B2GP-PLYP-D3(BJ) against ωB97M-V": {"on_each_member's_sign": {"agree": 3, "disagree": 0}, "on_each_pair's_order": {"agree": 3, "disagree": 0}, "mean_difference": 0.54, "mean_absolute_difference_as_percent_of_the_mean_size": 7.0, "mean_absolute_difference_in_changes_between_members_as_percent_of_their_mean_size": 46.9}}}, {"quantity": "the adiabatic ionisation energy, in eV", "methods_and_checks": ["Single points in PySCF, in a triple-zeta basis with diffuse functions (quadruple zeta for CCSD(T)), on ωB97X-D3(BJ) structures, with a shared spin–orbit shift and, unless the value is vertical, zero-point energy. A member may never have been made. Each ion has the lowest form that any start reached. Other isomers weren't searched for, and may lie lower. The check that follows covers only the members that are marked as within it. On 23 measured adiabatic ionisation energies of transition metals' compounds (small oxides, carbonyls, Cp compounds and three monofluorides), ωB97M-V is off by a mean of 0.22 eV (2.9%), which passes the limit of 5% that was set beforehand, as do its trends."], "members": [{"member": "CuCp(PMe3) (X = Cp)", "ωB97M-V": 6.82, "PBE0-D3(BJ)": 6.68, "r²SCAN-D4": 6.67, "B2GP-PLYP-D3(BJ)": 6.89}, {"member": "CuCl(PMe3) (X = Cl)", "note": "The double hybrid lies 0.75 eV outside the other functionals' range for this value. Either side may be wrong, as where one determinant describes a species badly.", "ωB97M-V": 8.51, "PBE0-D3(BJ)": 8.31, "r²SCAN-D4": 8.28, "B2GP-PLYP-D3(BJ)": 9.26, "CCSD(T)": 8.83}, {"member": "Cu(acac)(PMe3) (X = acac, acetylacetonato)", "note": "The double hybrid lies 0.69 eV outside the other functionals' range for this value. Either side may be wrong, as where one determinant describes a species badly.", "ωB97M-V": 6.62, "PBE0-D3(BJ)": 6.39, "r²SCAN-D4": 6.33, "B2GP-PLYP-D3(BJ)": 7.31}], "agreement": {"margin": 0.05, "all methods": {"on_each_member's_sign": {"agree": 3, "disagree": 0}, "on_each_pair's_order": {"agree": 2, "disagree": 1}}, "PBE0-D3(BJ) against ωB97M-V": {"on_each_member's_sign": {"agree": 3, "disagree": 0}, "on_each_pair's_order": {"agree": 3, "disagree": 0}, "mean_difference": -0.19, "mean_absolute_difference_as_percent_of_the_mean_size": 2.6, "mean_absolute_difference_in_changes_between_members_as_percent_of_their_mean_size": 4.8}, "r²SCAN-D4 against ωB97M-V": {"on_each_member's_sign": {"agree": 3, "disagree": 0}, "on_each_pair's_order": {"agree": 3, "disagree": 0}, "mean_difference": -0.223, "mean_absolute_difference_as_percent_of_the_mean_size": 3.1, "mean_absolute_difference_in_changes_between_members_as_percent_of_their_mean_size": 7.4}, "B2GP-PLYP-D3(BJ) against ωB97M-V": {"on_each_member's_sign": {"agree": 3, "disagree": 0}, "on_each_pair's_order": {"agree": 2, "disagree": 1}, "mean_difference": 0.503, "mean_absolute_difference_as_percent_of_the_mean_size": 6.9, "mean_absolute_difference_in_changes_between_members_as_percent_of_their_mean_size": 36.0}}}, {"quantity": "the peak of the total cross section for ionisation by electrons, in Å²", "methods_and_checks": ["The binary-encounter-Bethe (BEB) model, on PySCF's Hartree–Fock orbitals with its threshold moved to DFT's ionisation energy, or on G₀W₀'s levels from ωB97X-D3(BJ). Both have core potentials beyond Ne. On 1 measured peak cross section of a transition metal's compound, BEB on Hartree–Fock's levels is off by 0.30 Å² (2.0%), but that is too few to judge."], "members": [{"member": "CuCp(PMe3) (X = Cp)", "BEB on Hartree–Fock's levels": 24.9, "BEB on G₀W₀'s levels": 29.5}, {"member": "CuCl(PMe3) (X = Cl)", "BEB on Hartree–Fock's levels": 17.2, "BEB on G₀W₀'s levels": 19.6}, {"member": "Cu(acac)(PMe3) (X = acac, acetylacetonato)", "BEB on Hartree–Fock's levels": 28.2, "BEB on G₀W₀'s levels": 33.9}], "agreement": {"BEB on G₀W₀'s levels against BEB on Hartree–Fock's levels": {"on_each_member's_sign": {"agree": 3, "disagree": 0}, "on_each_pair's_order": {"agree": 3, "disagree": 0}, "mean_difference": 4.23, "mean_absolute_difference_as_percent_of_the_mean_size": 18.1, "mean_absolute_difference_in_changes_between_members_as_percent_of_their_mean_size": 30.0}}}, {"quantity": "the mean static electronic polarisability, in Å³", "methods_and_checks": ["ωB97M-V without its VV10 term, in PySCF, with all electrons in x2c-TZVPPall and diffuse functions. The polarisability is the electronic part alone, from the dipole in small static fields. The check that follows covers only the members that are marked as within it. On 16 measured polarisabilities (of hydrides, halides, three metallocenes and OsO4), ωB97M-V is off by a mean of 0.31 Å³ (3.6%), which passes the limit of 6% that was set beforehand, as do its trends."], "members": [{"member": "CuCp(PMe3) (X = Cp)", "ωB97M-V": 21.5}, {"member": "CuCl(PMe3) (X = Cl)", "ωB97M-V": 15.3}, {"member": "Cu(acac)(PMe3) (X = acac, acetylacetonato)", "ωB97M-V": 23.9}]}]}